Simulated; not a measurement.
{"formula": "CsRb2Ca2Br7", "space_group": "I4/mmm", "property": "electric field gradients and quadrupole couplings", "method": {"name": "r²SCAN+rVV10", "program": "dft", "known_error": "In our tests on 74 crystals, 83 quadrupole couplings of various elements lay typically 10% from the measured ones, and within 25% four times in five, though small ones can be far off."}, "notes": ["The gradients are for atoms at rest. Vzz is the tensor's principal value of largest size. A coupling is the size of eQVzz/h, for the isotope's tabulated quadrupole moment Q (Stone, IAEA, INDC(NDS)-0833, 2021). A site's number counts its element's sites in the structure's order.", "The remaining notes are on the crystal's structure and ground state.", "The gap of a halide in r²SCAN+rVV10 is typically 25 to 35% too narrow, by our tests."], "values": {"sites": {"Cs": {"Vzz_1e21_V_per_m2": 1.13, "asymmetry": 0.0, "isotope": "133Cs", "quadrupole_coupling_size_MHz": 0.093, "highest_NQR_line_MHz": 0.02}, "Rb": {"Vzz_1e21_V_per_m2": -2.17, "asymmetry": 0.0, "isotope": "87Rb", "quadrupole_coupling_size_MHz": 7.0, "highest_NQR_line_MHz": 3.5}, "Ca": {"Vzz_1e21_V_per_m2": -0.44, "asymmetry": 0.0, "isotope": "43Ca", "quadrupole_coupling_size_MHz": 0.429, "highest_NQR_line_MHz": 0.092}, "Br1": {"Vzz_1e21_V_per_m2": 7.94, "asymmetry": 0.0, "Vzz_axis": "along c (towards a neighbouring Ca)", "isotope": "79Br", "quadrupole_coupling_size_MHz": 59.3, "highest_NQR_line_MHz": 29.6}, "Br2": {"Vzz_1e21_V_per_m2": 3.15, "asymmetry": 0.0, "Vzz_axis": "along c (towards a neighbouring Ca)", "isotope": "79Br", "quadrupole_coupling_size_MHz": 23.5, "highest_NQR_line_MHz": 11.8}, "Br3": {"Vzz_1e21_V_per_m2": 6.48, "asymmetry": 0.41, "Vzz_axis": "at right angles to c (towards a neighbouring Ca)", "isotope": "79Br", "quadrupole_coupling_size_MHz": 48.3, "highest_NQR_line_MHz": 24.8}}}, "structure": {"cell": {"a": 5.621, "c": 28.267}, "sites": [["Cs", "2a", 0, 0, 0], ["Rb", "4e", 0, 0, 0.1808], ["Ca", "4e", 0, 0, 0.3983], ["Br", "2b", 0, 0, 0.5], ["Br", "4e", 0, 0, 0.2989], ["Br", "8g", 0, 0.5, 0.0979]], "relaxed_in": "r²SCAN+rVV10", "starting_structure": "a calculated one, made by putting other elements into a structure from the Materials Project or the Crystallography Open Database and relaxing it with the learned potential PET-OMat"}, "ground_state": {"method": "r²SCAN+rVV10", "program": "dft", "energy_above_hull_meV_per_atom": 19, "magnetic_order": "none"}, "notes_on_the_results": {"notes": ["By Löwdin's projections, Br1's p orbital along the axis of Vzz holds 1.79 electrons, and the two across it 1.86 each on average; Br2's p orbital along the axis of Vzz holds 1.85 electrons, and the two across it 1.91 each on average; Br3's p orbital along the axis of Vzz holds 1.79 electrons, and the two across it 1.87 each on average. These counts move charge from anions to cations, so they compare only between sites with like neighbours, and to about 0.03 electron. In our tests an imbalance of under 0.2 electron followed the gradient poorly."]}, "run_times": {"this_property": ["r²SCAN+rVV10 single point with electric field gradients (12 atoms, 100 k-points): 29 s on 4 vCPUs (Intel Xeon).", "r²SCAN+rVV10 single point (12 atoms, 100 k-points): 37 s on 4 vCPUs (Intel Xeon).", "Together these used 4.4 vCPU-minutes."]}}